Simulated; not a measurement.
{"material": "amorphous Sr₂Tb₂O₅ on GaN", "family": "amorphous insulators on GaN and silicon carbide", "design": {"channel": "GaN", "host": "Tb", "guest": "Sr", "share": 0.5, "nitrogen": 0}, "what": "one periodic stack of amorphous Sr₂Tb₂O₅ and GaN(0001), with two interfaces", "formula": "Ga120Sr22Tb22H18N120O64", "method": "Quenched from the melt with the learned potential PET-MAD, and partly relaxed in r²SCAN (our DFT code) with the channel's inner planes held. The barriers use this stack's line-up, HSE06 edges for the channel, and dielectric-dependent PBE0 edges for the vibrating glass. The channel is two mirrored halves, whose backs are capped with hydrogen and face each other across a gap.", "check_against_measurements": {"summary": "Barriers for holes were compared with 18 photoemission values from three groups, mostly of simple oxides on GaN. A change of insulator within one group's values was 0.63 eV off, against 1.03 eV for predicting no change, but among the metal oxides alone it was hardly better than predicting no change. Barriers for electrons failed the same check (1.6 eV off, no better than no change), and oxynitrides, the interface's own dipole and the other properties are unchecked.", "properties": {"barrier for holes": {"bar": "missed, with an error in a change of 0.63 eV, where 0.5 was allowed and predicting no change gives 1.03", "least_change_taken_as_resolved": "0.65 eV"}}, "failed": {"barrier for electrons": "an error in a change of 1.63 eV, against a bar of 0.50 and 1.60 for predicting no change"}}, "known_limit": "Against 12 measured cases on GaN and SiC, ten of this method's conduction edges were within about 0.8 eV, as often high as low. MgO's was about 3 eV too low, and that of an oxide of Al and Ti 1.5 eV too high. So a change in the barrier for electrons between insulators was no better than predicting none. Where our DFT code holds a lanthanide's 4f shell in the core, it uses pslibrary's PAW files with an added f projector. That projector was set by agreement with VASP, so a repeat in VASP isn't wholly independent.", "caveats": ["The learned potential treated Tb as Y. DFT has Tb with its 4f shell in the core, so the edges leave out any 4f levels.", "By our own rule, a cell is partly crystallised if its cations' strongest Bragg peak is over half a perfect crystal's. Glassy ones have 0.15 to 0.4 of it, and some lie between.", "The hybrid's gaps of these glasses can miss those of real films by about 2 eV either way. Silica's is 9.9 eV against a measured 8.9 (Afanas'ev and Stesmans, 2000), and MgO's barriers on GaN are 2.3 eV for holes and 0.1 for electrons, against a measured 1.2 and 2.8 (Supardan and colleagues, 2019)."], "quench_ps": 13.8, "partly_crystallised": false, "strongest_bragg_peak_of_the_cations": 0.444, "barriers_ev": {"electrons": 1.221, "holes": 0.578}, "r2scan_gap_at_one_k_point_ev": 1.926, "largest_force_left_ev_angstrom": 0.074, "structure_from_learned_potential": {"lattice_angstrom": [[9.567, 5.524, 0.0], [-9.567, 5.524, 0.0], [0.0, 0.0, 48.827]], "sites_fractional": [["Ga", 0.0127, 0.5027, 0.5779], ["Ga", 0.1661, 0.8426, 0.577], ["Ga", 0.987, 0.9864, 0.578], ["Ga", 0.1662, 0.3216, 0.5774], ["Ga", 0.3384, 0.6708, 0.5757], ["Ga", 0.3342, 0.1688, 0.5677], ["Ga", 0.5005, 0.505, 0.5761], ["Ga", 0.6719, 0.8358, 0.5648], ["Ga", 0.5034, 0.0018, 0.5659], ["Ga", 0.6554, 0.3238, 0.5771], ["Ga", 0.8378, 0.6572, 0.5785], ["Ga", 0.837, 0.1738, 0.5752], ["N", 0.173, 0.6774, 0.5628], ["N", 0.3361, 0.0016, 0.5603], ["N", 0.1583, 0.1523, 0.5616], ["N", 0.3298, 0.4978, 0.5628], ["N", 0.5031, 0.8351, 0.5588], ["N", 0.4993, 0.3387, 0.5607], ["N", 0.6728, 0.6671, 0.5619], ["N", 0.8359, 0.007, 0.5605], ["N", 0.6687, 0.1686, 0.5604], ["N", 0.8324, 0.4877, 0.5639], ["N", 0.9956, 0.8276, 0.5624], ["N", 0.0075, 0.3345, 0.5623], ["Ga", 0.1667, 0.6678, 0.5227], ["Ga", 0.3309, 0.9983, 0.5197], ["Ga", 0.1632, 0.1652, 0.5213], ["Ga", 0.3321, 0.4989, 0.5226], ["Ga", 0.4981, 0.8314, 0.5188], ["Ga", 0.5021, 0.3358, 0.5208], ["Ga", 0.6681, 0.6633, 0.5211], ["Ga", 0.8371, 0.0041, 0.5205], ["Ga", 0.6699, 0.17, 0.5205], ["Ga", 0.8343, 0.4985, 0.5232], ["Ga", 0.9987, 0.8323, 0.5226], ["Ga", 0.0022, 0.3352, 0.5224], ["N", 0.0, 0.5, 0.5083], ["N", 0.1667, 0.8333, 0.5083], ["N", 0.0, 0.0, 0.5083], ["N", 0.1667, 0.3333, 0.5083], ["N", 0.3333, 0.6667, 0.5083], ["N", 0.3333, 0.1667, 0.5083], ["N", 0.5, 0.5, 0.5083], ["N", 0.6667, 0.8333, 0.5083], ["N", 0.5, 0.0, 0.5083], ["N", 0.6667, 0.3333, 0.5083], ["N", 0.8333, 0.6667, 0.5083], ["N", 0.8333, 0.1667, 0.5083], ["Ga", 0.0, 0.5, 0.4682], ["Ga", 0.1667, 0.8333, 0.4682], ["Ga", 0.0, 0.0, 0.4682], ["Ga", 0.1667, 0.3333, 0.4682], ["Ga", 0.3333, 0.6667, 0.4682], ["Ga", 0.3333, 0.1667, 0.4682], ["Ga", 0.5, 0.5, 0.4682], ["Ga", 0.6667, 0.8333, 0.4682], ["Ga", 0.5, 0.0, 0.4682], ["Ga", 0.6667, 0.3333, 0.4682], ["Ga", 0.8333, 0.6667, 0.4682], ["Ga", 0.8333, 0.1667, 0.4682], ["N", 0.1667, 0.6667, 0.4551], ["N", 0.3333, 1.0, 0.4551], ["N", 0.1667, 0.1667, 0.4551], ["N", 0.3333, 0.5, 0.4551], ["N", 0.5, 0.8333, 0.4551], ["N", 0.5, 0.3333, 0.4551], ["N", 0.6667, 0.6667, 0.4551], ["N", 0.8333, 1.0, 0.4551], ["N", 0.6667, 0.1667, 0.4551], ["N", 0.8333, 0.5, 0.4551], ["N", 0.0, 0.8333, 0.4551], ["N", 1.0, 0.3333, 0.4551], ["Ga", 0.1667, 0.6667, 0.4151], ["Ga", 0.3333, 1.0, 0.4151], ["Ga", 0.1667, 0.1667, 0.4151], ["Ga", 0.3333, 0.5, 0.4151], ["Ga", 0.5, 0.8333, 0.4151], ["Ga", 0.5, 0.3333, 0.4151], ["Ga", 0.6667, 0.6667, 0.4151], ["Ga", 0.8333, 1.0, 0.4151], ["Ga", 0.6667, 0.1667, 0.4151], ["Ga", 0.8333, 0.5, 0.4151], ["Ga", 0.0, 0.8333, 0.4151], ["Ga", 1.0, 0.3333, 0.4151], ["N", 0.0, 0.5, 0.402], ["N", 0.1667, 0.8333, 0.402], ["N", 0.0, 0.0, 0.402], ["N", 0.1667, 0.3333, 0.402], ["N", 0.3333, 0.6667, 0.402], ["N", 0.3333, 0.1667, 0.402], ["N", 0.5, 0.5, 0.402], ["N", 0.6667, 0.8333, 0.402], ["N", 0.5, 0.0, 0.402], ["N", 0.6667, 0.3333, 0.402], ["N", 0.8333, 0.6667, 0.402], ["N", 0.8333, 0.1667, 0.402], ["Ga", 0.0, 0.5, 0.3619], ["Ga", 0.1667, 0.8333, 0.3619], ["Ga", 0.0, 0.0, 0.3619], ["Ga", 0.1667, 0.3333, 0.3619], ["Ga", 0.3333, 0.6667, 0.3619], ["Ga", 0.3333, 0.1667, 0.3619], ["Ga", 0.5, 0.5, 0.3619], ["Ga", 0.6667, 0.8333, 0.3619], ["Ga", 0.5, 0.0, 0.3619], ["Ga", 0.6667, 0.3333, 0.3619], ["Ga", 0.8333, 0.6667, 0.3619], ["Ga", 0.8333, 0.1667, 0.3619], ["N", 0.1667, 0.6667, 0.3488], ["N", 0.3333, 1.0, 0.3488], ["N", 0.1667, 0.1667, 0.3488], ["N", 0.3333, 0.5, 0.3488], ["N", 0.5, 0.8333, 0.3488], ["N", 0.5, 0.3333, 0.3488], ["N", 0.6667, 0.6667, 0.3488], ["N", 0.8333, 1.0, 0.3488], ["N", 0.6667, 0.1667, 0.3488], ["N", 0.8333, 0.5, 0.3488], ["N", 0.0, 0.8333, 0.3488], ["N", 1.0, 0.3333, 0.3488], ["H", 0.3333, 1.0, 0.3279], ["H", 0.1667, 0.1667, 0.3279], ["H", 0.3333, 0.5, 0.3279], ["H", 0.5, 0.8333, 0.3279], ["H", 0.6667, 0.6667, 0.3279], ["H", 0.6667, 0.1667, 0.3279], ["H", 0.8333, 0.5, 0.3279], ["H", 0.0, 0.8333, 0.3279], ["H", 1.0, 0.3333, 0.3279], ["Ga", 0.0127, 0.5022, 0.9991], ["Ga", 0.1628, 0.8341, 0.9982], ["Ga", 0.9954, 0.9957, 0.9968], ["Ga", 0.1617, 0.3262, 0.0002], ["Ga", 0.3367, 0.6763, 0.0013], ["Ga", 0.3421, 0.176, 0.9946], ["Ga", 0.4968, 0.509, 0.0013], ["Ga", 0.6682, 0.8372, 0.0123], ["Ga", 0.4983, 0.0034, 0.9988], ["Ga", 0.6739, 0.3379, 0.0006], ["Ga", 0.8336, 0.6633, 0.9963], ["Ga", 0.8243, 0.1608, 0.9999], ["N", 0.1697, 0.6729, 0.0138], ["N", 0.3316, 0.0048, 0.0112], ["N", 0.1679, 0.1611, 0.011], ["N", 0.3259, 0.5004, 0.0133], ["N", 0.5023, 0.8409, 0.015], ["N", 0.5045, 0.3418, 0.012], ["N", 0.6706, 0.669, 0.0139], ["N", 0.8375, 0.0035, 0.0146], ["N", 0.6632, 0.1669, 0.0136], ["N", 0.8426, 0.5046, 0.0123], ["N", 0.9944, 0.8311, 0.0115], ["N", 0.9951, 0.3268, 0.0128], ["Ga", 0.166, 0.6677, 0.0531], ["Ga", 0.3323, 0.0011, 0.0517], ["Ga", 0.1678, 0.1652, 0.0517], ["Ga", 0.3316, 0.4996, 0.0533], ["Ga", 0.4967, 0.8345, 0.055], ["Ga", 0.4996, 0.3327, 0.0524], ["Ga", 0.668, 0.6632, 0.0544], ["Ga", 0.8387, 0.0047, 0.0546], ["Ga", 0.666, 0.1664, 0.0532], ["Ga", 0.8354, 0.5012, 0.0524], ["Ga", 0.9991, 0.8329, 0.0518], ["Ga", 0.9996, 0.3331, 0.0528], ["N", 0.0, 0.5, 0.0663], ["N", 0.1667, 0.8333, 0.0663], ["N", 0.0, 0.0, 0.0663], ["N", 0.1667, 0.3333, 0.0663], ["N", 0.3333, 0.6667, 0.0663], ["N", 0.3333, 0.1667, 0.0663], ["N", 0.5, 0.5, 0.0663], ["N", 0.6667, 0.8333, 0.0663], ["N", 0.5, 0.0, 0.0663], ["N", 0.6667, 0.3333, 0.0663], ["N", 0.8333, 0.6667, 0.0663], ["N", 0.8333, 0.1667, 0.0663], ["Ga", 0.0, 0.5, 0.1064], ["Ga", 0.1667, 0.8333, 0.1064], ["Ga", 0.0, 0.0, 0.1064], ["Ga", 0.1667, 0.3333, 0.1064], ["Ga", 0.3333, 0.6667, 0.1064], ["Ga", 0.3333, 0.1667, 0.1064], ["Ga", 0.5, 0.5, 0.1064], ["Ga", 0.6667, 0.8333, 0.1064], ["Ga", 0.5, 0.0, 0.1064], ["Ga", 0.6667, 0.3333, 0.1064], ["Ga", 0.8333, 0.6667, 0.1064], ["Ga", 0.8333, 0.1667, 0.1064], ["N", 0.1667, 0.6667, 0.1195], ["N", 0.3333, 1.0, 0.1195], ["N", 0.1667, 0.1667, 0.1195], ["N", 0.3333, 0.5, 0.1195], ["N", 0.5, 0.8333, 0.1195], ["N", 0.5, 0.3333, 0.1195], ["N", 0.6667, 0.6667, 0.1195], ["N", 0.8333, 1.0, 0.1195], ["N", 0.6667, 0.1667, 0.1195], ["N", 0.8333, 0.5, 0.1195], ["N", 0.0, 0.8333, 0.1195], ["N", 1.0, 0.3333, 0.1195], ["Ga", 0.1667, 0.6667, 0.1596], ["Ga", 0.3333, 1.0, 0.1596], ["Ga", 0.1667, 0.1667, 0.1596], ["Ga", 0.3333, 0.5, 0.1596], ["Ga", 0.5, 0.8333, 0.1596], ["Ga", 0.5, 0.3333, 0.1596], ["Ga", 0.6667, 0.6667, 0.1596], ["Ga", 0.8333, 1.0, 0.1596], ["Ga", 0.6667, 0.1667, 0.1596], ["Ga", 0.8333, 0.5, 0.1596], ["Ga", 0.0, 0.8333, 0.1596], ["Ga", 1.0, 0.3333, 0.1596], ["N", 0.0, 0.5, 0.1727], ["N", 0.1667, 0.8333, 0.1727], ["N", 0.0, 0.0, 0.1727], ["N", 0.1667, 0.3333, 0.1727], ["N", 0.3333, 0.6667, 0.1727], ["N", 0.3333, 0.1667, 0.1727], ["N", 0.5, 0.5, 0.1727], ["N", 0.6667, 0.8333, 0.1727], ["N", 0.5, 0.0, 0.1727], ["N", 0.6667, 0.3333, 0.1727], ["N", 0.8333, 0.6667, 0.1727], ["N", 0.8333, 0.1667, 0.1727], ["Ga", 0.0, 0.5, 0.2128], ["Ga", 0.1667, 0.8333, 0.2128], ["Ga", 0.0, 0.0, 0.2128], ["Ga", 0.1667, 0.3333, 0.2128], ["Ga", 0.3333, 0.6667, 0.2128], ["Ga", 0.3333, 0.1667, 0.2128], ["Ga", 0.5, 0.5, 0.2128], ["Ga", 0.6667, 0.8333, 0.2128], ["Ga", 0.5, 0.0, 0.2128], ["Ga", 0.6667, 0.3333, 0.2128], ["Ga", 0.8333, 0.6667, 0.2128], ["Ga", 0.8333, 0.1667, 0.2128], ["N", 0.1667, 0.6667, 0.2259], ["N", 0.3333, 1.0, 0.2259], ["N", 0.1667, 0.1667, 0.2259], ["N", 0.3333, 0.5, 0.2259], ["N", 0.5, 0.8333, 0.2259], ["N", 0.5, 0.3333, 0.2259], ["N", 0.6667, 0.6667, 0.2259], ["N", 0.8333, 1.0, 0.2259], ["N", 0.6667, 0.1667, 0.2259], ["N", 0.8333, 0.5, 0.2259], ["N", 0.0, 0.8333, 0.2259], ["N", 1.0, 0.3333, 0.2259], ["H", 0.3333, 1.0, 0.2468], ["H", 0.1667, 0.1667, 0.2468], ["H", 0.3333, 0.5, 0.2468], ["H", 0.5, 0.8333, 0.2468], ["H", 0.6667, 0.6667, 0.2468], ["H", 0.6667, 0.1667, 0.2468], ["H", 0.8333, 0.5, 0.2468], ["H", 0.0, 0.8333, 0.2468], ["H", 1.0, 0.3333, 0.2468], ["O", 0.2443, 0.7971, 0.8498], ["Tb", 0.6554, 0.1558, 0.6401], ["Tb", 0.3156, 0.845, 0.9373], ["Tb", 0.9765, 0.1806, 0.9391], ["Sr", 0.9674, 0.1379, 0.6423], ["Sr", 0.7371, 0.9388, 0.8741], ["O", 0.1594, 0.3105, 0.9621], ["Sr", 0.8752, 0.3048, 0.7503], ["O", 0.8849, 0.298, 0.9182], ["O", 0.5373, 0.339, 0.8013], ["O", 0.3489, 0.5149, 0.7228], ["Sr", 0.97, 0.8143, 0.6461], ["Tb", 0.5715, 0.4342, 0.9427], ["O", 0.6705, 0.3769, 0.9089], ["O", 0.2144, 0.3328, 0.8047], ["O", 0.1058, 0.6893, 0.6722], ["O", 0.6093, 0.0427, 0.8976], ["O", 0.4486, 0.6354, 0.7863], ["O", 0.5635, 0.2464, 0.6102], ["O", 0.3889, 0.4258, 0.9169], ["Sr", 0.8574, 0.877, 0.7395], ["O", 0.4998, 0.5589, 0.965], ["O", 0.0687, 0.1142, 0.9058], ["O", 0.6221, 0.0721, 0.7709], ["O", 0.1094, 0.529, 0.7381], ["O", 0.0845, 0.2368, 0.7467], ["O", 0.4134, 0.7245, 0.6097], ["O", 0.2771, 0.6523, 0.9105], ["O", 0.6813, 0.7445, 0.9037], ["O", 0.8255, 0.1921, 0.6116], ["Sr", 0.6466, 0.467, 0.6434], ["O", 0.1801, 0.2709, 0.6127], ["O", 0.4466, 0.0193, 0.6619], ["Sr", 0.7757, 0.6199, 0.8729], ["O", 0.6982, 0.3455, 0.9631], ["O", 0.0857, 0.5258, 0.6128], ["Sr", 0.4114, 0.0272, 0.8678], ["O", 0.3212, 0.2165, 0.8686], ["O", 0.9079, 0.9412, 0.6123], ["O", 0.1914, 0.0613, 0.8201], ["Tb", 0.9833, 0.4832, 0.6518], ["O", 0.8693, 0.5054, 0.769], ["O", 0.2918, 0.8302, 0.7869], ["Sr", 0.3111, 0.4914, 0.6359], ["Tb", 0.1281, 0.6216, 0.8765], ["Tb", 0.5459, 0.9104, 0.6893], ["O", 0.058, 0.5034, 0.9628], ["O", 0.9517, 0.8707, 0.8636], ["Tb", 0.2906, 0.1944, 0.9145], ["O", 0.3881, 0.2254, 0.9578], ["Tb", 0.7675, 0.4305, 0.8072], ["O", 0.8104, 0.6412, 0.8179], ["Tb", 0.0545, 0.3793, 0.8259], ["O", 0.5834, 0.8408, 0.8324], ["O", 0.8809, 0.2765, 0.7971], ["Sr", 0.4952, 0.8338, 0.7563], ["O", 0.1439, 0.8221, 0.9609], ["O", 0.4342, 0.7007, 0.671], ["Tb", 0.8963, 0.4952, 0.937], ["O", 0.7983, 0.6365, 0.9584], ["Tb", 0.2888, 0.5185, 0.9445], ["Sr", 0.6802, 0.7969, 0.9496], ["O", 0.1111, 0.4103, 0.6724], ["Tb", 0.2301, 0.6065, 0.7015], ["Sr", 0.2008, 0.9136, 0.7029], ["Tb", 0.2429, 0.4581, 0.7656], ["Sr", 0.2926, 0.8015, 0.6374], ["Sr", 0.0579, 0.8092, 0.8256], ["O", 0.6363, 0.8178, 0.7176], ["O", 0.4208, 0.3974, 0.6712], ["Sr", 0.0498, 0.1053, 0.7885], ["O", 0.3543, 0.8266, 0.7159], ["O", 0.7912, 0.9081, 0.785], ["Sr", 0.7654, 0.2766, 0.874], ["O", 0.3719, 0.7156, 0.9649], ["O", 0.935, 0.4766, 0.8469], ["Tb", 0.0871, 0.0877, 0.8592], ["O", 0.61, 0.149, 0.833], ["O", 0.7207, 0.6862, 0.6676], ["O", 0.7697, 0.3467, 0.6612], ["O", 0.4915, 0.0029, 0.9613], ["Tb", 0.3359, 0.7092, 0.8184], ["O", 0.2763, 0.9856, 0.91], ["Tb", 0.7227, 0.0651, 0.8089], ["Sr", 0.6486, 0.7854, 0.6312], ["Tb", 0.5375, 0.6047, 0.6948], ["Sr", 0.441, 0.5978, 0.8819], ["Tb", 0.085, 0.6728, 0.7638], ["O", 0.1247, 0.054, 0.6723], ["Sr", 0.2019, 0.2786, 0.7012], ["O", 0.7857, 0.1113, 0.9632], ["O", 0.5451, 0.5475, 0.8443], ["O", 0.5196, 0.5272, 0.6124], ["Tb", 0.6474, 0.7031, 0.81], ["Tb", 0.6547, 0.1628, 0.9359], ["O", 0.975, 0.6397, 0.903], ["Sr", 0.4323, 0.0897, 0.7931], ["O", 0.932, 0.145, 0.8431], ["O", 0.1918, 0.9135, 0.6121], ["O", 0.1511, 0.5485, 0.7945], ["O", 0.7097, 0.0032, 0.6581], ["Sr", 0.0112, 0.8606, 0.9238], ["O", 0.8483, 0.6265, 0.6147], ["O", 0.2368, 0.5349, 0.8512], ["Sr", 0.3155, 0.154, 0.6398], ["O", 0.9473, 0.9788, 0.96], ["O", 0.0533, 0.8379, 0.7421], ["Tb", 0.3904, 0.3427, 0.829]]}, "structure_after_r2scan": {"lattice_angstrom": [[9.567, 5.524, 0.0], [-9.567, 5.524, 0.0], [0.0, 0.0, 48.827]], "sites_fractional": [["Ga", 0.0131, 0.5016, 0.578], ["Ga", 0.1659, 0.841, 0.5772], ["Ga", 0.9868, 0.985, 0.5781], ["Ga", 0.1651, 0.3195, 0.5773], ["Ga", 0.338, 0.6702, 0.576], ["Ga", 0.3349, 0.1678, 0.5689], ["Ga", 0.5003, 0.504, 0.5762], ["Ga", 0.6728, 0.8355, 0.5658], ["Ga", 0.503, 0.0009, 0.567], ["Ga", 0.6546, 0.3215, 0.5771], ["Ga", 0.8379, 0.6555, 0.5788], ["Ga", 0.8367, 0.1733, 0.5755], ["N", 0.1728, 0.6762, 0.5628], ["N", 0.3358, 0.0007, 0.5605], ["N", 0.1593, 0.1515, 0.5616], ["N", 0.3294, 0.4969, 0.5629], ["N", 0.5035, 0.8345, 0.5591], ["N", 0.4994, 0.3378, 0.5609], ["N", 0.6731, 0.6667, 0.562], ["N", 0.8363, 0.0067, 0.5607], ["N", 0.6686, 0.1673, 0.5605], ["N", 0.8326, 0.4867, 0.5639], ["N", 0.9954, 0.8263, 0.5625], ["N", 0.007, 0.3335, 0.5623], ["Ga", 0.1667, 0.6678, 0.5228], ["Ga", 0.3311, 0.9984, 0.5201], ["Ga", 0.1636, 0.1649, 0.5216], ["Ga", 0.3319, 0.4988, 0.5228], ["Ga", 0.4984, 0.8316, 0.5193], ["Ga", 0.5017, 0.3355, 0.5211], ["Ga", 0.6683, 0.6636, 0.5214], ["Ga", 0.8369, 0.0041, 0.5208], ["Ga", 0.6696, 0.1695, 0.5207], ["Ga", 0.8342, 0.4981, 0.5234], ["Ga", 0.9987, 0.8321, 0.5228], ["Ga", 0.0021, 0.3349, 0.5226], ["N", 0.0, 0.5, 0.5083], ["N", 0.1667, 0.8333, 0.5083], ["N", 0.0, 0.0, 0.5083], ["N", 0.1667, 0.3333, 0.5083], ["N", 0.3333, 0.6667, 0.5083], ["N", 0.3333, 0.1667, 0.5083], ["N", 0.5, 0.5, 0.5083], ["N", 0.6667, 0.8333, 0.5083], ["N", 0.5, 0.0, 0.5083], ["N", 0.6667, 0.3333, 0.5083], ["N", 0.8333, 0.6667, 0.5083], ["N", 0.8333, 0.1667, 0.5083], ["Ga", 0.0, 0.5, 0.4682], ["Ga", 0.1667, 0.8333, 0.4682], ["Ga", 0.0, 0.0, 0.4682], ["Ga", 0.1667, 0.3333, 0.4682], ["Ga", 0.3333, 0.6667, 0.4682], ["Ga", 0.3333, 0.1667, 0.4682], ["Ga", 0.5, 0.5, 0.4682], ["Ga", 0.6667, 0.8333, 0.4682], ["Ga", 0.5, 0.0, 0.4682], ["Ga", 0.6667, 0.3333, 0.4682], ["Ga", 0.8333, 0.6667, 0.4682], ["Ga", 0.8333, 0.1667, 0.4682], ["N", 0.1667, 0.6667, 0.4551], ["N", 0.3333, 1.0, 0.4551], ["N", 0.1667, 0.1667, 0.4551], ["N", 0.3333, 0.5, 0.4551], ["N", 0.5, 0.8333, 0.4551], ["N", 0.5, 0.3333, 0.4551], ["N", 0.6667, 0.6667, 0.4551], ["N", 0.8333, 1.0, 0.4551], ["N", 0.6667, 0.1667, 0.4551], ["N", 0.8333, 0.5, 0.4551], ["N", 0.0, 0.8333, 0.4551], ["N", 1.0, 0.3333, 0.4551], ["Ga", 0.1667, 0.6667, 0.4151], ["Ga", 0.3333, 1.0, 0.4151], ["Ga", 0.1667, 0.1667, 0.4151], ["Ga", 0.3333, 0.5, 0.4151], ["Ga", 0.5, 0.8333, 0.4151], ["Ga", 0.5, 0.3333, 0.4151], ["Ga", 0.6667, 0.6667, 0.4151], ["Ga", 0.8333, 1.0, 0.4151], ["Ga", 0.6667, 0.1667, 0.4151], ["Ga", 0.8333, 0.5, 0.4151], ["Ga", 0.0, 0.8333, 0.4151], ["Ga", 1.0, 0.3333, 0.4151], ["N", 0.0, 0.5, 0.402], ["N", 0.1667, 0.8333, 0.402], ["N", 0.0, 0.0, 0.402], ["N", 0.1667, 0.3333, 0.402], ["N", 0.3333, 0.6667, 0.402], ["N", 0.3333, 0.1667, 0.402], ["N", 0.5, 0.5, 0.402], ["N", 0.6667, 0.8333, 0.402], ["N", 0.5, 0.0, 0.402], ["N", 0.6667, 0.3333, 0.402], ["N", 0.8333, 0.6667, 0.402], ["N", 0.8333, 0.1667, 0.402], ["Ga", 0.0, 0.5, 0.3619], ["Ga", 0.1667, 0.8333, 0.3619], ["Ga", 0.0, 0.0, 0.3619], ["Ga", 0.1667, 0.3333, 0.3619], ["Ga", 0.3333, 0.6667, 0.3619], ["Ga", 0.3333, 0.1667, 0.3619], ["Ga", 0.5, 0.5, 0.3619], ["Ga", 0.6667, 0.8333, 0.3619], ["Ga", 0.5, 0.0, 0.3619], ["Ga", 0.6667, 0.3333, 0.3619], ["Ga", 0.8333, 0.6667, 0.3619], ["Ga", 0.8333, 0.1667, 0.3619], ["N", 0.1667, 0.6667, 0.3488], ["N", 0.3333, 1.0, 0.3488], ["N", 0.1667, 0.1667, 0.3488], ["N", 0.3333, 0.5, 0.3488], ["N", 0.5, 0.8333, 0.3488], ["N", 0.5, 0.3333, 0.3488], ["N", 0.6667, 0.6667, 0.3488], ["N", 0.8333, 1.0, 0.3488], ["N", 0.6667, 0.1667, 0.3488], ["N", 0.8333, 0.5, 0.3488], ["N", 0.0, 0.8333, 0.3488], ["N", 1.0, 0.3333, 0.3488], ["H", 0.3333, 1.0, 0.3279], ["H", 0.1667, 0.1667, 0.3279], ["H", 0.3333, 0.5, 0.3279], ["H", 0.5, 0.8333, 0.3279], ["H", 0.6667, 0.6667, 0.3279], ["H", 0.6667, 0.1667, 0.3279], ["H", 0.8333, 0.5, 0.3279], ["H", 0.0, 0.8333, 0.3279], ["H", 1.0, 0.3333, 0.3279], ["Ga", 0.0114, 0.501, 0.9992], ["Ga", 0.1613, 0.8326, 0.9982], ["Ga", 0.9939, 0.9944, 0.997], ["Ga", 0.1592, 0.3237, 0.0004], ["Ga", 0.3357, 0.675, 0.0013], ["Ga", 0.3401, 0.174, 0.9947], ["Ga", 0.4948, 0.5069, 0.0014], ["Ga", 0.6679, 0.8374, 0.0118], ["Ga", 0.4964, 0.0021, 0.9989], ["Ga", 0.672, 0.3368, 0.0007], ["Ga", 0.8321, 0.6622, 0.9963], ["Ga", 0.8225, 0.1601, 1.0], ["N", 0.1689, 0.6717, 0.0138], ["N", 0.33, 0.0034, 0.0114], ["N", 0.1667, 0.1597, 0.0113], ["N", 0.3239, 0.4987, 0.0134], ["N", 0.5015, 0.84, 0.015], ["N", 0.5028, 0.3403, 0.0121], ["N", 0.6691, 0.6685, 0.0137], ["N", 0.8368, 0.0035, 0.0147], ["N", 0.6615, 0.1659, 0.0137], ["N", 0.8415, 0.5036, 0.0123], ["N", 0.9932, 0.8299, 0.0117], ["N", 0.9935, 0.3258, 0.013], ["Ga", 0.1659, 0.6676, 0.053], ["Ga", 0.3319, 0.001, 0.0516], ["Ga", 0.1676, 0.1648, 0.0517], ["Ga", 0.3311, 0.4993, 0.0532], ["Ga", 0.4968, 0.8346, 0.0548], ["Ga", 0.4994, 0.3325, 0.0523], ["Ga", 0.668, 0.6635, 0.0541], ["Ga", 0.8384, 0.0046, 0.0544], ["Ga", 0.6657, 0.1663, 0.0531], ["Ga", 0.8353, 0.5012, 0.0523], ["Ga", 0.9989, 0.8327, 0.0518], ["Ga", 0.9993, 0.3329, 0.0528], ["N", 0.0, 0.5, 0.0663], ["N", 0.1667, 0.8333, 0.0663], ["N", 0.0, 0.0, 0.0663], ["N", 0.1667, 0.3333, 0.0663], ["N", 0.3333, 0.6667, 0.0663], ["N", 0.3333, 0.1667, 0.0663], ["N", 0.5, 0.5, 0.0663], ["N", 0.6667, 0.8333, 0.0663], ["N", 0.5, 0.0, 0.0663], ["N", 0.6667, 0.3333, 0.0663], ["N", 0.8333, 0.6667, 0.0663], ["N", 0.8333, 0.1667, 0.0663], ["Ga", 0.0, 0.5, 0.1064], ["Ga", 0.1667, 0.8333, 0.1064], ["Ga", 0.0, 0.0, 0.1064], ["Ga", 0.1667, 0.3333, 0.1064], ["Ga", 0.3333, 0.6667, 0.1064], ["Ga", 0.3333, 0.1667, 0.1064], ["Ga", 0.5, 0.5, 0.1064], ["Ga", 0.6667, 0.8333, 0.1064], ["Ga", 0.5, 0.0, 0.1064], ["Ga", 0.6667, 0.3333, 0.1064], ["Ga", 0.8333, 0.6667, 0.1064], ["Ga", 0.8333, 0.1667, 0.1064], ["N", 0.1667, 0.6667, 0.1195], ["N", 0.3333, 1.0, 0.1195], ["N", 0.1667, 0.1667, 0.1195], ["N", 0.3333, 0.5, 0.1195], ["N", 0.5, 0.8333, 0.1195], ["N", 0.5, 0.3333, 0.1195], ["N", 0.6667, 0.6667, 0.1195], ["N", 0.8333, 1.0, 0.1195], ["N", 0.6667, 0.1667, 0.1195], ["N", 0.8333, 0.5, 0.1195], ["N", 0.0, 0.8333, 0.1195], ["N", 1.0, 0.3333, 0.1195], ["Ga", 0.1667, 0.6667, 0.1596], ["Ga", 0.3333, 1.0, 0.1596], ["Ga", 0.1667, 0.1667, 0.1596], ["Ga", 0.3333, 0.5, 0.1596], ["Ga", 0.5, 0.8333, 0.1596], ["Ga", 0.5, 0.3333, 0.1596], ["Ga", 0.6667, 0.6667, 0.1596], ["Ga", 0.8333, 1.0, 0.1596], ["Ga", 0.6667, 0.1667, 0.1596], ["Ga", 0.8333, 0.5, 0.1596], ["Ga", 0.0, 0.8333, 0.1596], ["Ga", 1.0, 0.3333, 0.1596], ["N", 0.0, 0.5, 0.1727], ["N", 0.1667, 0.8333, 0.1727], ["N", 0.0, 0.0, 0.1727], ["N", 0.1667, 0.3333, 0.1727], ["N", 0.3333, 0.6667, 0.1727], ["N", 0.3333, 0.1667, 0.1727], ["N", 0.5, 0.5, 0.1727], ["N", 0.6667, 0.8333, 0.1727], ["N", 0.5, 0.0, 0.1727], ["N", 0.6667, 0.3333, 0.1727], ["N", 0.8333, 0.6667, 0.1727], ["N", 0.8333, 0.1667, 0.1727], ["Ga", 0.0, 0.5, 0.2128], ["Ga", 0.1667, 0.8333, 0.2128], ["Ga", 0.0, 0.0, 0.2128], ["Ga", 0.1667, 0.3333, 0.2128], ["Ga", 0.3333, 0.6667, 0.2128], ["Ga", 0.3333, 0.1667, 0.2128], ["Ga", 0.5, 0.5, 0.2128], ["Ga", 0.6667, 0.8333, 0.2128], ["Ga", 0.5, 0.0, 0.2128], ["Ga", 0.6667, 0.3333, 0.2128], ["Ga", 0.8333, 0.6667, 0.2128], ["Ga", 0.8333, 0.1667, 0.2128], ["N", 0.1667, 0.6667, 0.2259], ["N", 0.3333, 1.0, 0.2259], ["N", 0.1667, 0.1667, 0.2259], ["N", 0.3333, 0.5, 0.2259], ["N", 0.5, 0.8333, 0.2259], ["N", 0.5, 0.3333, 0.2259], ["N", 0.6667, 0.6667, 0.2259], ["N", 0.8333, 1.0, 0.2259], ["N", 0.6667, 0.1667, 0.2259], ["N", 0.8333, 0.5, 0.2259], ["N", 0.0, 0.8333, 0.2259], ["N", 1.0, 0.3333, 0.2259], ["H", 0.3333, 1.0, 0.2468], ["H", 0.1667, 0.1667, 0.2468], ["H", 0.3333, 0.5, 0.2468], ["H", 0.5, 0.8333, 0.2468], ["H", 0.6667, 0.6667, 0.2468], ["H", 0.6667, 0.1667, 0.2468], ["H", 0.8333, 0.5, 0.2468], ["H", 0.0, 0.8333, 0.2468], ["H", 1.0, 0.3333, 0.2468], ["O", 0.2316, 0.7844, 0.8503], ["Tb", 0.6492, 0.1468, 0.6409], ["Tb", 0.3117, 0.8403, 0.9369], ["Tb", 0.9702, 0.175, 0.9389], ["Sr", 0.9636, 0.1318, 0.6424], ["Sr", 0.7244, 0.9249, 0.8749], ["O", 0.1518, 0.3037, 0.9627], ["Sr", 0.8734, 0.3029, 0.7505], ["O", 0.8804, 0.2951, 0.918], ["O", 0.5269, 0.3285, 0.8005], ["O", 0.3384, 0.502, 0.7223], ["Sr", 0.9659, 0.8084, 0.6466], ["Tb", 0.5634, 0.4274, 0.9421], ["O", 0.6615, 0.3648, 0.9086], ["O", 0.1922, 0.3109, 0.804], ["O", 0.0979, 0.6822, 0.6727], ["O", 0.5974, 0.0306, 0.8981], ["O", 0.4402, 0.6205, 0.7876], ["O", 0.5595, 0.2389, 0.6097], ["O", 0.3801, 0.4187, 0.9171], ["Sr", 0.8103, 0.7642, 0.7478], ["O", 0.4939, 0.5531, 0.9653], ["O", 0.058, 0.1039, 0.9052], ["O", 0.6175, 0.062, 0.7707], ["O", 0.1036, 0.5262, 0.7382], ["O", 0.0783, 0.2428, 0.7463], ["O", 0.4116, 0.7254, 0.6101], ["O", 0.2678, 0.6435, 0.9106], ["O", 0.6688, 0.7278, 0.9042], ["O", 0.8232, 0.1888, 0.612], ["Sr", 0.6407, 0.4592, 0.6429], ["O", 0.1758, 0.2667, 0.6126], ["O", 0.4438, 0.0122, 0.663], ["Sr", 0.7623, 0.6039, 0.8735], ["O", 0.6933, 0.3424, 0.9634], ["O", 0.0862, 0.5232, 0.6127], ["Sr", 0.3994, 0.0153, 0.8676], ["O", 0.3078, 0.2056, 0.8679], ["O", 0.9047, 0.9356, 0.6122], ["O", 0.1763, 0.0472, 0.8198], ["Tb", 0.9767, 0.4776, 0.6514], ["O", 0.8604, 0.5185, 0.7675], ["O", 0.2944, 0.8223, 0.7871], ["Sr", 0.3052, 0.4861, 0.6355], ["Tb", 0.1153, 0.6076, 0.8767], ["Tb", 0.5462, 0.9001, 0.6911], ["O", 0.0546, 0.4995, 0.9629], ["O", 0.9314, 0.8643, 0.8631], ["Tb", 0.2807, 0.1866, 0.9134], ["O", 0.383, 0.221, 0.9579], ["Tb", 0.7575, 0.4229, 0.8063], ["O", 0.7989, 0.6304, 0.8186], ["Tb", 0.0408, 0.3669, 0.8255], ["O", 0.5706, 0.8286, 0.8339], ["O", 0.8598, 0.2791, 0.7977], ["Sr", 0.4957, 0.8237, 0.7574], ["O", 0.1399, 0.8165, 0.9612], ["O", 0.4316, 0.6934, 0.6713], ["Tb", 0.8903, 0.4902, 0.9371], ["O", 0.7941, 0.6331, 0.9587], ["Tb", 0.2823, 0.513, 0.9448], ["Sr", 0.6728, 0.788, 0.9496], ["O", 0.1042, 0.4039, 0.6717], ["Tb", 0.2239, 0.5991, 0.7015], ["Sr", 0.1925, 0.9065, 0.7044], ["Tb", 0.234, 0.4488, 0.7657], ["Sr", 0.2894, 0.798, 0.6386], ["Sr", 0.0419, 0.7974, 0.8272], ["O", 0.6268, 0.7928, 0.7189], ["O", 0.4093, 0.3848, 0.67], ["Sr", 0.0484, 0.077, 0.7816], ["O", 0.3486, 0.8188, 0.7165], ["O", 0.783, 0.8883, 0.7861], ["Sr", 0.7578, 0.2619, 0.8732], ["O", 0.3715, 0.713, 0.965], ["O", 0.924, 0.4689, 0.8474], ["Tb", 0.0705, 0.0815, 0.8576], ["O", 0.5949, 0.1305, 0.8329], ["O", 0.7153, 0.6745, 0.6674], ["O", 0.7616, 0.3388, 0.6618], ["O", 0.4852, 0.9995, 0.9616], ["Tb", 0.3275, 0.699, 0.8194], ["O", 0.2683, 0.9786, 0.9099], ["Tb", 0.7174, 0.0575, 0.8094], ["Sr", 0.6447, 0.7789, 0.632], ["Tb", 0.5275, 0.5893, 0.6945], ["Sr", 0.4289, 0.5857, 0.882], ["Tb", 0.0887, 0.6718, 0.765], ["O", 0.1222, 0.0449, 0.6724], ["Sr", 0.1859, 0.2675, 0.7012], ["O", 0.7803, 0.1089, 0.9636], ["O", 0.5314, 0.5297, 0.8455], ["O", 0.5171, 0.5263, 0.6125], ["Tb", 0.6345, 0.6913, 0.8126], ["Tb", 0.6472, 0.1588, 0.9356], ["O", 0.966, 0.6356, 0.903], ["Sr", 0.4272, 0.0777, 0.7933], ["O", 0.9076, 0.1394, 0.8447], ["O", 0.1895, 0.9081, 0.6124], ["O", 0.1392, 0.5396, 0.7945], ["O", 0.7076, 0.9963, 0.6588], ["Sr", 0.0055, 0.8544, 0.9241], ["O", 0.8457, 0.6199, 0.6148], ["O", 0.2246, 0.5199, 0.8513], ["Sr", 0.3131, 0.1491, 0.6413], ["O", 0.9418, 0.9737, 0.9605], ["O", 0.0551, 0.8479, 0.7465], ["Tb", 0.3746, 0.329, 0.8281]]}, "definitions": "The barrier for holes is the channel's valence edge less the insulator's, and that for electrons is the insulator's conduction edge less the channel's. By our own rule, the glass's valence edge passes over one filled level for every 20 anions, which in oxides usually puts it 0.2 to 0.7 eV under the highest, and with nitrogen can put it further. Its conduction edge passes over up to as many empty levels that are spread over fewer than ten atoms.", "run_times": ["r²SCAN and HSE06 on the channel's crystal in our DFT code (4 atoms): 11 s on 16 vCPUs (Intel Xeon).", "melt, quench and vibrations of the glass with PET-MAD, 6 runs (99 atoms): 619 to 832 s each on 4 vCPUs (Intel Xeon).", "r²SCAN relaxation of the glass in our DFT code, 6 runs (99 atoms): 246 to 941 s each on 16 vCPUs (Intel Xeon).", "levels of the glass in our DFT code, once with HSE06 and twice with dielectric-dependent PBE0, 6 runs (99 atoms): 425 to 1,172 s each on 16 vCPUs (Intel Xeon).", "melt and quench of the insulator on the channel with PET-MAD, 10 runs (276 atoms): 856 to 1,496 s each on 16 vCPUs (AMD EPYC, Intel Xeon).", "r²SCAN relaxation of the stack in our DFT code, 10 runs (366 atoms): 678 to 2,124 s each on 16 vCPUs (Intel Xeon)."]}